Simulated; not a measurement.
{"formula": "Pr2O2(CN2)", "space_group": "P-3m1", "property": "quasiparticle band gap", "method": {"name": "G₀W₀ from r²SCAN, without phonons or spin–orbit coupling", "program": "our DFT code", "known_error": "In our tests on five crystals with 4f electrons in the core, to which it gave 4 to 7 eV, G₀W₀ from r²SCAN lay 0.4 to 2.2 eV above the measured gap, mostly an edge of absorption, which real 4f levels can lower."}, "notes": ["The 4f electrons of Pr are held in the core, so this is the gap between the other bands, and any 4f level inside it is missed. There is no harder PAW file with that core, so every run has the usual one for Pr.", "Excitons absorb light below this gap: by some tens of meV in a covalent semiconductor, by up to several tenths of an eV in an oxide, and by 1 to 4 eV where molecular ions or separate groups, such as NO₂⁻ or VO₄³⁻, hold them.", "Our DFT code gives the quasiparticle levels, and our own scripts extrapolate them in plane waves and k-points and interpolate them onto a denser mesh of k-points.", "Coordinates of k are in the reciprocal axes of the conventional cell.", "The remaining notes are on the crystal's structure and ground state.", "Pr is calculated as trivalent, with its 4f electrons held in the core, so their moment and levels are left out. Its PAW file is pslibrary's, regenerated with an added f projector that was set by agreement with VASP.", "Pr's filled 4f level can really lie above the anions' bands, and narrow the gap greatly. Pr₂O₃'s measured optical gap is 3.9 eV (quoted by Boust et al., arXiv:2110.00400), while in our test HSE06 gave 5.3 with Pr's 4f shell frozen."], "caution": "Some of these results are doubtful; see the notes after them.", "values": {"band_gap_eV": 5.56, "gap_type": "direct, or nearly so", "valence_top_at": "Γ", "conduction_bottom_at": "Γ", "least_direct_gap_eV": 5.56, "numerical_error_eV": 0.07, "quasiparticle_weight_at_valence_top": 0.78, "quasiparticle_weight_at_conduction_bottom": 0.85, "gap_between_the_same_states_in_r²SCAN_eV": 4.08, "gap_between_the_same_states_with_bare_exchange_eV": 11.3}, "structure": {"cell": {"a": 3.949, "c": 8.386}, "sites": [["Pr", "2d", "1/3", "2/3", 0.3184], ["C", "1a", 0, 0, 0], ["O", "2d", "1/3", "2/3", 0.6037], ["N", "2c", 0, 0, 0.1465]], "relaxed_in": "r²SCAN", "starting_structure": "a calculated one from the Materials Project"}, "ground_state": {"method": "r²SCAN", "program": "our DFT code", "energy_above_hull_meV_per_atom": 0, "band_gap_eV": 4.08, "magnetic_order_without_4f_moments": "none"}, "notes_on_the_results": {"notes": ["Other k-points, in another valley or along a flat band, lie so near an edge in energy that whether the gap is direct is too close to tell. Taken at face value, the valence band is about as high at a point near k = (0.17, 0, 0) as at Γ.", "On 72 k-points, with the screening and the empty bands cut off at 100 eV, G₀W₀'s gap is an unconverged 5.03 eV. Extrapolating the mesh, from 24 and 72 points, changes that by 0.00 eV. Extrapolating the basis, by runs with harder PAW files and cutoffs of up to 400 eV on a coarser mesh, and by a remainder that is fitted to higher cutoffs in small cells, changes it by +0.53 eV. The numerical error is about ±0.07 eV, mostly from the basis."]}, "run_times": {"this_property": ["Our DFT code, G₀W₀@r²SCAN quasiparticle energies with their ground state, 5 runs (7 atoms): from 8 s (4 k-points, 569 bands, 165 eV screening cutoff) to 24 s (4 k-points, 1,102 bands, 260 eV screening cutoff) on 4 vCPUs (Intel Xeon), summing to 72 s.", "Our DFT code, G₀W₀@r²SCAN quasiparticle energies with their ground state (7 atoms, 4 k-points, 2,081 bands, 400 eV screening cutoff): 20 s on 16 vCPUs (AMD EPYC).", "Our DFT code, r²SCAN single point with band energies (7 atoms, 108 k-points, bands at 10 k-points): 5 s on 4 vCPUs (Intel Xeon).", "Together these used 10 vCPU-minutes."]}}